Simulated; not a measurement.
{"formula": "ThFe4Al8", "space_group": "I4/mmm", "property": "relaxed structure and formation energy", "method": {"name": "r²SCAN", "program": "our DFT code", "known_error": "On magnetic metals in our tests, it missed measured formation enthalpies by 0.08 eV per atom and volumes by 2% on average. Its competing phases and elements may have used one too. Put on one zero, their energies agreed within 0.13 meV per atom in nine of ten, but about one magnetic run in fifty ended in another state."}, "notes": ["A learned potential took the relaxation's first steps, and DFT finished it. No distortion of lower symmetry was looked for, except any that an order of spins or orbitals brings, so the crystal may be unstable against one.", "The values with spin–orbit coupling rest on a further run, with no atom moved and the spins started along c. All the others leave it out. In our tests on ThN and ThTe, the coupling raised the formation energy by 0.01 eV per atom in our DFT code, but by 0.06 and 0.03 in VASP.", "The hull is built from a list of measured and predicted phases of these elements, in the same method. Most of those were relaxed by a learned potential and then loosely by DFT, which in a few left the potential's cell as it was.", "In our tests the cohesive energies of 22 transition metals missed by 0.4 eV per atom on average, and a compound carries its elements' errors in proportion.", "In our tests the cohesive energies of Th to Cm missed by up to 1 eV per atom.", "The states at the Fermi level are averaged over about 0.1 eV.", "A label such as Al1 counts that element's sites, in the structure's order.", "The formation energy is relative to fcc Th, ferromagnetic bcc Fe and fcc Al.", "Our list of phases has no other structure of this formula, so none was compared.", "r²SCAN puts the magnetic metals Cr, Fe and Co too low in energy beside many of their compounds, so one that has been made can seem unstable, most of all where that element is among its competing phases. In our tests, the formation energies of CoSb, Co₂P, Zr₂Co, HfCo₂, FeGe, FeSi and Cr₃Si lay about 0.1 to 0.2 eV per atom above measured ones, but those of Pt's alloys with Cr or Fe (CrPt₃, FePt, FePt₃ and Fe₃Pt) lay about as far below.", "Thorium has no stable isotope, so this crystal is radioactive.", "r²SCAN can give a metal moments that are too large, or that the real one lacks, and can choose the wrong order."], "structure": {"cell": {"a": 8.841, "c": 5.008}, "sites": [["Th", "2a", 0, 0, 0], ["Fe", "8f", 0.25, 0.25, 0.25], ["Al", "8i", 0.3477, 0, 0], ["Al", "8j", 0.275, 0.5, 0]], "relaxed_in": "r²SCAN", "before_relaxation": {"source": "a calculated one from the Materials Project", "space_group": "I4/mmm", "cell": {"a": 8.816, "c": 4.994}, "sites": [["Th", "2a", 0, 0, 0], ["Fe", "8f", 0.25, 0.25, 0.25], ["Al", "8i", 0.347, 0, 0], ["Al", "8j", 0.2737, 0.5, 0]]}}, "values": {"formation_energy_eV_per_atom": -0.354, "energy_above_hull_meV_per_atom": 0, "cohesive_energy_eV_per_atom": 4.46, "band_gap_eV": 0.0, "states_at_fermi_level_per_eV_per_atom": 0.49, "unenhanced_sommerfeld_coefficient_mJ_per_K2_per_mol_of_atoms": 1.15, "density_g_per_cm3": 5.69, "volume_Å3_per_atom": 15.06, "magnetic_order": "antiferromagnetic", "kind_of_order_is_decided_in_this_method": true, "net_moment_μB_per_formula_unit": 0.0, "formation_energy_with_spin_orbit_eV_per_atom": -0.356, "band_gap_with_spin_orbit_eV": 0.0, "states_at_fermi_level_with_spin_orbit_per_eV_per_atom": 0.5, "dimensions_of_bonding": 3, "is_polar": false, "nearest_neighbours_Å": {"Fe–Fe": 2.5, "Fe–Al": 2.55, "Th–Al": 3.07}, "neighbours": {"Th": "12 Al (4 at 3.07 and 8 at 3.20 Å) and 8 Fe at 3.37 Å", "Fe": "2 Fe at 2.50 Å, 8 Al (4 at 2.55 and 4 at 2.68 Å) and 2 Th at 3.37 Å [icosahedron]", "Al1": "4 Fe at 2.68 Å, 9 Al (5 at 2.69 to 2.78 and 4 at 3.15 Å) and 1 Th at 3.07 Å", "Al2": "4 Fe at 2.55 Å, 6 Al (2 at 2.73, 2 at 2.78 and 2 at 2.81 Å) and 2 Th at 3.20 Å [distorted icosahedron]"}, "lowest_mixture_of_other_formulas": [{"formula": "ThFe5Al7", "space_group": "Imm2", "share_of_atoms": 0.5, "formation_energy_eV_per_atom": -0.327, "structure_is_from": "Alexandria"}, {"formula": "FeAl2", "space_group": "I4/mmm", "share_of_atoms": 0.346, "formation_energy_eV_per_atom": -0.251, "structure_is_by_analogy": true}, {"formula": "ThAl3", "space_group": "P6_3/mmc", "share_of_atoms": 0.154, "formation_energy_eV_per_atom": -0.429, "structure_is_from": "the Materials Project"}], "energy_above_that_mixture_meV_per_atom": -37}, "measured": ["The measured magnetic order is antiferromagnetic, in a double spiral, at 1.5 K, by neutron diffraction, on a powder (Rećko et al., physica status solidi (a), 2003).", "A real order can be non-collinear, or repeat over a longer distance than any of the few arrangements that are calculated."], "notes_on_the_results": {"notes": ["The relaxed crystal is itself among the listed phases, one from the Materials Project, and the Materials Project or the COD lists a sample in its space group."]}, "run_times": {"relaxation_and_ground_state": ["Our DFT code, r²SCAN single point, 14 runs: from 5 s (13 atoms, 256 k-points, light settings) to 2.3 min (26 atoms, 128 k-points, spin-polarised, light settings) on 4 vCPUs, summing to 8.4 min.", "Our DFT code, r²SCAN single point, 2 runs (26 atoms, 128 k-points, spin-polarised, light settings): 12 to 13 s each on 16 vCPUs (AMD EPYC).", "Our DFT code, r²SCAN relaxation (13 atoms, 180 k-points, spin-polarised, 5 steps): 28 s on 4 vCPUs (Intel Xeon 6975P-C).", "Our DFT code, r²SCAN relaxation, 3 runs (spin-polarised): from 11 s (13 atoms, 500 k-points, 5 steps) to 33 s (26 atoms, 90 k-points, 6 steps) on 16 vCPUs, summing to 70 s.", "Our DFT code, r²SCAN single point, 3 runs (spin-polarised, light settings): from 11 s to 3.1 min (both of those: 13 atoms, 256 k-points) on 16 vCPUs, summing to 3.6 min.", "Our DFT code, r²SCAN single point (13 atoms, 180 k-points, spin-polarised, light settings): 27 s on 4 vCPUs (AMD EPYC 9R05).", "Our DFT code, r²SCAN single point with band energies (13 atoms, 500 k-points, bands at 224 k-points, spin-polarised): 4 s on one H100 GPU.", "Our DFT code, r²SCAN single point with density of states (13 atoms, 6×6×6 k-mesh, 12×12×12 k-mesh for the density of states, spin-polarised): 4 s on one H100 GPU.", "Our DFT code, r²SCAN+SOC single point with density of states (13 atoms, 6×6×6 k-mesh, 12×12×12 k-mesh for the density of states): 88 s on 16 vCPUs (AMD EPYC).", "Together these used 2.4 vCPU-hours and 7 s of an H100."]}}